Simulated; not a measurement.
{"formula": "Na3Pm2YSe6", "space_group": "C2/m", "property": "effective masses", "method": {"name": "r²SCAN+rVV10 without spin–orbit coupling or phonons, as the bare bands' conductivity masses, averaged over each edge's carriers at 300 K", "program": "Our DFT code and BoltzTraP2 26.3.1", "known_error": "We have no test with 4f electrons in the core, and in our tests against HSE06 with spin–orbit coupling, r²SCAN's mean masses were 8% off for the electrons of 12 semiconductors and 13% off for the holes of nine, which were mostly too light."}, "notes": ["A carrier's mass is the harmonic mean over directions.", "The distance to the next band is the least at one k-point, among the states within 0.1 eV of the edge.", "Real 4f levels, which are left out, can lie within the gap, and then take the place of a band edge.", "Coordinates of k are in the reciprocal axes of the conventional cell.", "The remaining notes are on the crystal's structure and ground state.", "Pm is calculated as trivalent, with its 4f electrons held in the core, so their moment and levels are left out. Its PAW file is pslibrary's, regenerated with an added f projector that was set by agreement with VASP.", "The gap in r²SCAN+rVV10 is usually too narrow, but the 4f levels that are left out, above all Pr's and Tb's, can really lie inside a wide gap, and make the real one narrower still."], "structure": {"cell": {"a": 7.244, "b": 12.549, "c": 7.286, "beta": 109.36}, "sites": [["Na", "2a", 0, 0, 0], ["Na", "4g", 0, 0.3326, 0], ["Pm", "4h", 0, 0.1665, 0.5], ["Y", "2d", 0, 0.5, 0.5], ["Se", "4i", 0.2517, 0, 0.7367], ["Se", "8j", 0.2427, 0.3363, 0.7371]], "relaxed_in": "r²SCAN+rVV10", "starting_structure": "a calculated one from the Alexandria database"}, "values": {"electron_mass_mₑ": 0.5, "electron_masses_by_direction_mₑ": {"along a": 0.45, "along b": 0.45, "normal to the ab plane": 0.64}, "electron_density_of_states_mass_mₑ": 1.3, "effective_density_of_conduction_states_at_300_K_per_cm3": 3.6e+19, "conduction_bottom_at": "zone-boundary point k = (0, 1, 0)", "distance_to_the_next_conduction_band_eV": 0.36, "hole_mass_mₑ": 1.0, "hole_masses_by_direction_mₑ": {"along a": 0.92, "along b": 0.93, "normal to the ab plane": 1.2}, "hole_density_of_states_mass_mₑ": 2.0, "effective_density_of_valence_states_at_300_K_per_cm3": 7.1e+19, "valence_top_at": "Γ", "distance_to_the_next_valence_band_eV": 0.0}, "ground_state": {"method": "r²SCAN+rVV10", "program": "our DFT code", "energy_above_hull_meV_per_atom": 2, "magnetic_order_without_4f_moments": "none"}, "notes_on_the_results": {"notes": ["Two bands meet at the valence top, to within 5 meV."]}, "run_times": {"this_property": ["Our DFT code, r²SCAN+rVV10 single point with band energies, 6 runs (12 atoms, 36 k-points): from 18 s (bands at 132 k-points) to 39 s (bands at 320 k-points) on 16 vCPUs (Intel Xeon), summing to 2.3 min.", "BoltzTraP2, band interpolation and Boltzmann transport (12 atoms, 6 bands, 706 irreducible k-points): 30 s on 4 vCPUs (Intel Xeon).", "Together these used 39 vCPU-minutes."]}}